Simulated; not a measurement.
{"formula": "Y3Ag2Si3", "space_group": "Cmcm", "property": "electric field gradients and quadrupole couplings", "method": {"name": "r²SCAN", "program": "dft", "known_error": "In our tests on 74 crystals, none a known magnet or with a U, 83 quadrupole couplings lay typically 10% from the measured ones, but small ones can be far off, and in four salts with nearly degenerate d orbitals Fe's Mössbauer splittings were mostly 1.6 to 3 times too large."}, "notes": ["The gradients are for atoms at rest. Vzz is the tensor's principal value of largest size. A site's number counts its element's sites in the structure's order.", "The gradients are those of the magnetic state, whose order, uneven filling of the orbitals or slight distortion can give a site a gradient or an asymmetry that the structure's symmetry forbids. Where it makes a site's atoms differ, the largest is given.", "The remaining notes are on the crystal's structure and ground state.", "r²SCAN can give a metal moments that are too large, or that the real one lacks, and can choose the wrong order."], "caution": "Some of these results are doubtful; see the notes after them.", "structure": {"cell": {"a": 4.238, "b": 11.011, "c": 14.055}, "sites": [["Y", "4c", 0, 0.1377, 0.25], ["Y", "8f", 0, 0.4255, 0.1179], ["Ag", "8f", 0, 0.2821, 0.5814], ["Si", "4c", 0, 0.8362, 0.25], ["Si", "8f", 0, 0.0926, 0.0437]], "relaxed_in": "r²SCAN", "starting_structure": "a guess, made by putting other elements into a known structure and scaling its cell"}, "values": {"sites": {"Y1": {"Vzz_1e21_V_per_m2": 3.45, "asymmetry": 0.88}, "Y2": {"Vzz_1e21_V_per_m2": 4.31, "asymmetry": 0.23}, "Ag": {"Vzz_1e21_V_per_m2": -3.33, "asymmetry": 0.17, "Vzz_axis": "at 55° to its shortest bond (to Si)"}, "Si1": {"Vzz_1e21_V_per_m2": -3.47, "asymmetry": 0.48}, "Si2": {"Vzz_1e21_V_per_m2": 3.09, "asymmetry": 0.42}}}, "ground_state": {"method": "r²SCAN", "program": "dft", "energy_above_hull_meV_per_atom": 43, "magnetic_order": "ferromagnetic", "kind_of_order_is_decided_in_this_method": false}, "notes_on_the_results": {"notes": ["By Löwdin's projections, Ag's d orbitals hold 9.71 electrons, and dxy + dx²−y² − (dxz + dyz)/2 − dz² is +0.02, with z along the axis of Vzz. These counts move charge from anions to cations, so they compare only between sites with like neighbours, and to about 0.03 electron. A positive imbalance makes Vzz more positive, but uneven p orbitals, which aren't counted, often outweigh it.", "At Y1, Y2, Si1 and Si2, a coarser mesh of k-points may change the gradient by up to a quarter, or by 0.04 × 10²¹ V/m² where it is small.", "Where the asymmetry is near 1, Vzz's sign and axis say little.", "The remaining notes are on the crystal's structure and ground state.", "The crystal's relaxation moved far from the starting structure.", "The magnetic order is undecided, since the lowest states are too close to rank with confidence."]}, "run_times": {"this_property": ["r²SCAN single point with electric field gradients, 2 runs (16 atoms, spin-polarised): 58 s (288 k-points) and 89 s (648 k-points) on 16 vCPUs.", "r²SCAN single point (16 atoms, 288 k-points, spin-polarised): 50 s on 16 vCPUs (AMD EPYC).", "Together these used 53 vCPU-minutes."]}}